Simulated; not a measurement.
{"formula": "Ag3PuCl2F6", "space_group": "C2/m", "property": "relaxed structure and formation energy", "method": {"name": "r²SCAN+U (U = 1 eV on Pu)", "program": "dft", "known_error": "On 18 oxides and halides of Np and Pu in our tests, each left out of the fit of its elements' energies, it missed measured formation enthalpies by 0.04 eV per atom on average, but, partly against estimated enthalpies, it put some halides 0.05 to 0.27 too low."}, "notes": ["DFT took every step of the relaxation. No distortion of lower symmetry was looked for, except any that an order of spins or orbitals brings, so the crystal may be unstable against one.", "The values with spin–orbit coupling rest on a further run, with no atom moved and the spins started along c. All the others leave it out.", "The hull is built from a list of measured and predicted phases of these elements, in the same method. Most of those were relaxed by a learned potential and then loosely by DFT, which in a few left the potential's cell as it was.", "The energies of the metals with a U, and of O₂, F₂ and Cl₂, each have a shift that is fitted to measured formation enthalpies.", "The density takes Pu's mass number as 244.", "A label such as Ag1 counts that element's sites, in the structure's order.", "The formation energy is relative to fcc Ag, Pu's fitted energy, Cl₂'s fitted energy and F₂'s fitted energy.", "Our list of phases has no other structure of this formula, so none was compared.", "The moments on plutonium are the spins alone, without the orbital moment, which opposes the spin and is usually as large or larger. The real moments on plutonium, and their order, may be quite different, or they may vanish.", "Plutonium has no stable isotope, so this crystal is radioactive.", "Its two gaps alone don't show whether spin–orbit coupling has inverted the bands.", "The formation energy isn't corrected for spin–orbit coupling.", "r²SCAN+U can choose the wrong magnetic order, or give one to a crystal that really has none."], "caution": "Some of these results are doubtful; see the notes after them.", "structure": {"cell": {"a": 13.687, "b": 7.112, "c": 4.723, "beta": 91.61}, "sites": [["Ag", "2a", 0, 0, 0], ["Ag", "4f", 0.25, 0.25, 0.5], ["Pu", "2d", 0, 0.5, 0.5], ["Cl", "4i", 0.1768, 0, 0.2028], ["F", "4i", 0.3735, 0, 0.7313], ["F", "8j", 0.0614, 0.2863, 0.7484]], "relaxed_in": "r²SCAN+U (U = 1 eV on Pu)", "before_relaxation": {"source": "a calculated one from the Alexandria database", "space_group": "C2/m", "cell": {"a": 14.214, "b": 7.203, "c": 4.988, "beta": 96.17}, "sites": [["Ag", "2a", 0, 0, 0], ["Ag", "4f", 0.25, 0.25, 0.5], ["Pu", "2d", 0, 0.5, 0.5], ["Cl", "4i", 0.1728, 0, 0.2216], ["F", "4i", 0.3754, 0, 0.6924], ["F", "8j", 0.0594, 0.289, 0.7522]]}}, "values": {"formation_energy_eV_per_atom": -2.071, "energy_above_hull_meV_per_atom": 103, "band_gap_eV": 0.0, "states_at_fermi_level_per_eV_per_atom": 0.31, "unenhanced_sommerfeld_coefficient_mJ_per_K2_per_mol_of_atoms": 0.72, "density_g_per_cm3": 5.44, "volume_Å3_per_atom": 19.15, "magnetic_order": "ferromagnetic", "kind_of_order_is_decided_in_this_method": false, "net_moment_μB_per_formula_unit": 3.01, "band_gap_with_spin_orbit_eV": 0.11, "dimensions_of_bonding": 3, "is_polar": false, "nearest_neighbours_Å": {"Pu–F": 2.07, "Ag–Cl": 2.46, "Ag–F": 2.51}, "neighbours": {"Ag1": "4 F at 2.51 Å and 2 Cl at 2.58 Å", "Ag2": "2 Cl at 2.46 Å and 4 F (2 at 2.67 and 2 at 2.88 Å)", "Pu": "6 F (2 at 2.07 and 4 at 2.08 Å) [PuF₆ octahedron, angles 86 to 94°]", "Cl": "3 Ag (2 at 2.46 and 1 at 2.58 Å)", "F1": "1 Pu at 2.07 Å and 2 Ag at 2.67 Å", "F2": "1 Pu at 2.08 Å and 2 Ag at 2.51 and 2.88 Å"}, "shortest_distances_of_other_pairs_Å": {"Ag–Ag": 3.56, "Ag–Pu": 3.86}, "lowest_mixture_of_other_formulas": [{"formula": "Ag2PuF6", "space_group": "P-62m", "share_of_atoms": 0.375, "formation_energy_eV_per_atom": -2.712, "structure_is_from": "our own calculations"}, {"formula": "Ag3Cl4", "space_group": "P-1", "share_of_atoms": 0.292, "formation_energy_eV_per_atom": -0.613, "structure_is_by_analogy": true}, {"formula": "PuF4", "space_group": "C2/c", "share_of_atoms": 0.208, "formation_energy_eV_per_atom": -3.89, "structure_is_from": "the Materials Project"}, {"formula": "AgF2", "space_group": "Pbca", "share_of_atoms": 0.125, "formation_energy_eV_per_atom": -1.342, "structure_is_from": "the Materials Project"}], "energy_above_that_mixture_meV_per_atom": 103}, "notes_on_the_results": {"notes": ["The states at the Fermi level are averaged over about 0.1 eV. Its bands overlap so little that this average may be what gives it most of them, so they and the Sommerfeld coefficient are only rough.", "Through its 2 Cl and 4 F, Ag1 shares corners with 8 Ag (Ag–Cl/F–Ag 116 to 125°) and 4 Pu. Through its 2 Cl and 4 F, Ag2 shares edges with 2 Ag and 2 Pu, and corners with 4 Ag (Ag–Cl/F–Ag 116 to 125°). Through its 6 F, Pu shares edges with 4 Ag, and corners with 4 Ag.", "Started from a learned potential's guess instead, DFT relaxes the crystal into another form, which isn't clearly lower.", "The magnetic order is undecided, since the lowest states are too close to rank with confidence.", "Occupations of the f shells' natural orbitals, out of 1 for each spin, with U = 1 eV on Pu: Pu, majority 0.98 × 3, 0.33, 0.28, 0.27, 0.02 and minority 0.18, 0.17 × 2, 0.07, 0.06 × 2, 0.00. These 5f orbitals are found without spin–orbit coupling, which would mix them, so the real states are combinations of them.", "The electrons with a U may settle in several states, and this is the lowest that a search found in this cell.", "Any gap is under 0.05 eV, as the valence and conduction bands touch or nearly do. They are at most 0.01 eV apart.", "The crystal comes out as a metal with its U, which suits insulators: a U favours moments, and an order of charges or orbitals that would open a gap can be missed."]}, "run_times": {"relaxation_and_ground_state": ["The learned potential PET-OMat, first guess at the structure, which DFT may not use (12 atoms): 11 s on 4 vCPUs (AMD EPYC).", "r²SCAN+U single point, 12 runs: from 16 s (12 atoms, 24 k-points, spin-polarised, light settings) to 72 s (24 atoms, 15 k-points, spin-polarised, light settings) on 4 vCPUs, summing to 9.3 min.", "r²SCAN+U single point, 30 runs (spin-polarised): from 11 s (12 atoms, 128 k-points, light settings) to 54 s (12 atoms, 32 k-points) on 16 vCPUs, summing to 15 min.", "r²SCAN+U search for the lowest filling of the orbitals, 4 runs (spin-polarised, light settings): from 20 s (12 atoms, 12 k-points) to 2.5 min (12 atoms, 9 k-points) on 4 vCPUs (Intel Xeon), summing to 5.9 min.", "r²SCAN+U relaxation, 8 runs (spin-polarised): from 44 s (12 atoms, 64 k-points, 3 steps) to 12 min (24 atoms, 48 k-points, 16 steps) on 16 vCPUs, summing to 34 min.", "r²SCAN+U single point with band energies, 2 runs (12 atoms, 384 k-points, spin-polarised): 81 s (bands at 286 k-points) and 1.7 min (bands at 18 k-points) on 16 vCPUs.", "r²SCAN+U single point with density of states (12 atoms, 90 k-points, 720-point k-mesh for the density of states, spin-polarised): 22 s on 16 vCPUs (AMD EPYC).", "r²SCAN+U+SOC single point with density of states (12 atoms, 90 k-points, 720-point k-mesh for the density of states): 5.8 min on 16 vCPUs (Intel Xeon).", "r²SCAN+U+SOC single point with band energies, 2 runs (12 atoms, 90 k-points): 3.1 min (bands at 11 k-points) and 6.0 min (with a search for the band edges over many further k-points) on 16 vCPUs (Intel Xeon).", "Together these used 19 vCPU-hours."]}}